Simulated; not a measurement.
{"formula": "Sc5Ag4Al", "space_group": "P4/mmm", "property": "relaxed structure and formation energy", "method": {"name": "r²SCAN", "program": "dft", "known_error": "On alloys and other crystals with few anions or none in our tests, it missed measured formation enthalpies by 0.05 eV per atom and volumes by 1.5% on average. Its competing phases and elements may have used any of our builds. Put on one zero, their energies agreed within 0.13 meV per atom in nine of ten, but about one magnetic run in fifty ended in another state."}, "notes": ["A learned potential took the relaxation's first steps, and DFT finished it. No distortion of lower symmetry was looked for, except any that an order of spins or orbitals brings, so the crystal may be unstable against one.", "The hull is built from a list of measured and predicted phases of these elements, in the same method. Most of those were relaxed by a learned potential and then loosely by DFT, which in a few left the potential's cell as it was.", "In our tests the cohesive energies of 22 transition metals missed by 0.4 eV per atom on average, and a compound carries its elements' errors in proportion.", "The states at the Fermi level are averaged over about 0.1 eV.", "A label such as Sc1 counts that element's sites, in the structure's order.", "The formation energy is relative to hcp Sc (ferromagnetic in r²SCAN, unlike the real metal; the moments lower that metal by about 40 meV per Sc atom), fcc Ag and fcc Al.", "Our list of phases has no other structure of this formula, so none was compared."], "values": {"formation_energy_eV_per_atom": -0.312, "energy_above_hull_meV_per_atom": 0, "cohesive_energy_eV_per_atom": 3.83, "band_gap_eV": 0.0, "states_at_fermi_level_per_eV_per_atom": 0.65, "unenhanced_sommerfeld_coefficient_mJ_per_K2_per_mol_of_atoms": 1.53, "density_g_per_cm3": 5.72, "volume_Å3_per_atom": 19.82, "magnetic_order": "none", "dimensions_of_bonding": 3, "is_polar": false, "nearest_neighbours_Å": {"Sc–Ag": 2.92, "Sc–Al": 2.95}, "neighbours": {"Sc1": "8 Ag at 2.94 Å and 6 Sc (4 at 3.40 and 2 at 3.44 Å)", "Sc2": "8 Ag (4 at 2.97 and 4 at 2.99 Å) and 6 Sc (4 at 3.40 and 2 at 3.44 Å)", "Sc3": "4 Ag at 2.92 Å, 4 Al at 2.95 Å and 6 Sc (4 at 3.40, 1 at 3.42 and 1 at 3.44 Å)", "Ag1": "8 Sc (4 at 2.94 and 4 at 2.97 Å) and 5 Ag at 3.40 Å", "Ag2": "8 Sc (4 at 2.92 and 4 at 2.99 Å), 1 Al at 3.37 Å and 4 Ag at 3.40 Å", "Al": "8 Sc at 2.95 Å and 2 Ag at 3.37 Å"}, "shortest_distances_of_other_pairs_Å": {"Al–Al": 3.4}, "lowest_mixture_of_other_formulas": [{"formula": "Sc3Ag2Al", "space_group": "Cmmm", "share_of_atoms": 0.6, "formation_energy_eV_per_atom": -0.342, "structure_is_by_analogy": true}, {"formula": "ScAg", "space_group": "Pm-3m", "share_of_atoms": 0.4, "formation_energy_eV_per_atom": -0.266, "structure_is_from": "the Materials Project"}], "energy_above_that_mixture_meV_per_atom": 0}, "structure": {"cell": {"a": 3.397, "c": 17.182}, "sites": [["Sc", "1a", 0, 0, 0], ["Sc", "2g", 0, 0, 0.2005], ["Sc", "2g", 0, 0, 0.4005], ["Ag", "2h", 0.5, 0.5, 0.0988], ["Ag", "2h", 0.5, 0.5, 0.3037], ["Al", "1d", 0.5, 0.5, 0.5]], "relaxed_in": "r²SCAN", "before_relaxation": {"source": "a calculated one from the Alexandria database", "space_group": "P4/mmm", "cell": {"a": 3.408, "c": 17.314}, "sites": [["Sc", "1a", 0, 0, 0], ["Sc", "2g", 0, 0, 0.2014], ["Sc", "2g", 0, 0, 0.4011], ["Ag", "2h", 0.5, 0.5, 0.0994], ["Ag", "2h", 0.5, 0.5, 0.3037], ["Al", "1d", 0.5, 0.5, 0.5]]}}, "notes_on_the_results": {"notes": ["The relaxed crystal is itself among the listed phases, one from Alexandria.", "No lower state came from starting with parallel or opposed spins."]}, "run_times": {"relaxation_and_ground_state": ["The learned potential PET-MAD, first guess at the structure, which DFT may not use (10 atoms): 13 s on 4 vCPUs (AMD EPYC).", "r²SCAN single point, 12 runs: from 6 s (10 atoms, 162 k-points, light settings) to 17 s (20 atoms, 81 k-points, spin-polarised, light settings) on 4 vCPUs (AMD EPYC), summing to 2.3 min.", "r²SCAN relaxation, 2 runs (10 atoms): 9 s (256 k-points, 5 steps) and 10 s (400 k-points, 4 steps) on 16 vCPUs (AMD EPYC).", "r²SCAN single point with band energies (10 atoms, 256 k-points, bands at 126 k-points): 8 s on 16 vCPUs (AMD EPYC).", "Together these used 17 vCPU-minutes."]}}